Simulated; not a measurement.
{"formula": "TiSn9O20", "space_group": "C2/m", "property": "point defect", "of": {"defect": "Cl on O's site", "site": ["O", "4i", 0.0565, 0, 0.2469]}, "method": {"name": "r²SCAN supercell at one k-point, searched from several starting structures in PBEsol, relaxed in VASP, given its energies by single points in our DFT code, corrected for its size, and set against HSE06's band edges", "program": "VASP 6.6.1 for the supercells' structures, with our DFT code for their energies, our DFT code for the band edges and the permittivity, and pydefect 0.10.1 for the correction", "known_error": "Twenty donors' levels were 0.15 eV from measured ones on average, but the seven deeper than 0.1 eV were 0.4 off and the worst 1.4; formation energies were 0.5 eV off for Schottky and Frenkel pairs, nearly all in halides, and a like calculation of neutral oxygen vacancies was 0.8 eV off. All those tests but the oxygen vacancies' had VASP's energies for the supercells, and not our DFT code's. The cells weren't relaxed again in our DFT code, which would usually change the energies only slightly. A capture's relaxation and emission peak are more sensitive to that."}, "notes": ["But for a few atoms, the crystal's cell is nearly 5 copies of a smaller one. The smaller cell's bands and phonon branches are folded into this one's zone, so a gap may be direct, or a state or mode lie at Γ, only by that folding.", "Only the nearest neighbours are listed, so longer bonds may be left out. In such a compound of Ti, HSE06's gap may be too wide as well as too narrow, and the levels' depths err with it. The edges' error also passes into the formation energies of charged states, and of those with a shallow or localised carrier.", "The remaining notes are on the crystal's structure and ground state.", "The gap in r²SCAN is typically 20 to 30% too narrow, by our tests."], "caution": "Some of these results are doubtful; see the notes after them.", "structure": {"cell": {"a": 14.379, "b": 6.705, "c": 7.425, "beta": 92.48}, "sites": [["Ti", "2a", 0, 0, 0], ["Sn", "2c", 0, 0, 0.5], ["Sn", "4i", 0.1976, 0, 0.1988], ["Sn", "4i", 0.1994, 0, 0.7015], ["Sn", "4i", 0.3992, 0, 0.4013], ["Sn", "4i", 0.4012, 0, 0.9022], ["O", "4g", 0, 0.2987, 0], ["O", "4i", 0.0565, 0, 0.2469], ["O", "4i", 0.1329, 0, 0.9428], ["O", "4i", 0.2599, 0, 0.4554], ["O", "4i", 0.338, 0, 0.1451], ["O", "4i", 0.4618, 0, 0.6567], ["O", "8j", 0.1009, 0.1946, 0.5952], ["O", "8j", 0.1999, 0.3056, 0.1976]], "relaxed_in": "r²SCAN", "starting_structure": "a calculated one from the Materials Project"}, "values": {"host_band_gap_eV": 3.27, "stable_charges": [1, 0], "further_charges_may_be_stable": true, "transition_levels": [{"charges": "+1/0", "above_valence_band_eV": 2.94, "below_conduction_band_eV": 0.33, "kind": "electron localised at the defect"}], "formation_energy_with_fermi_level_at_valence_band_top_eV": {"+1": -0.66, "0": 2.28}, "formation_energy_with_fermi_level_in_mid_gap_eV": 0.98, "growth_for_these_energies": {"favours_the_defect": "most", "chemical_potentials_from_elements_at_0_K_eV": {"Cl": -1.2, "O": -2.29}, "in_equilibrium_with": ["the phases into which the crystal would decompose, in its place", "solid SnO₂ from the Materials Project", "solid SnCl₂ from the Materials Project"]}, "unpaired_electrons": {"+1": 0, "0": 1}, "capture_of_a_carrier": {"charge_before": 0, "captures": "hole", "zero_phonon_line_eV": 2.94, "relaxation_energy_eV": 0.78, "mean_phonon_energy_meV": 73, "huang_rhys_factor": 10.7, "classical_barrier_to_nonradiative_capture_eV": 1.49, "emission_peak_if_radiative_eV": 2.16, "emission_width_at_300_K_eV": 0.6}}, "ground_state": {"method": "r²SCAN", "program": "our DFT code", "energy_above_hull_meV_per_atom": 11, "magnetic_order": "none"}, "notes_on_the_results": {"notes": ["Charges from +1 to −1 were calculated, in a supercell of 90 atoms whose images lie 10.0 Å apart. There, at one mean-value k-point, away from Γ, VASP relaxed twelve defect structures with PBEsol, and then, with r²SCAN, the best at each charge that the defect held. A relaxation stops, often at its first step in the second functional, once it is predicted to gain under 4 meV more in the first or 8 meV in the second, and that gain is counted. One that runs out of steps may have up to 50 meV left. The size correction (after Kumagai and Oba) uses a static permittivity of 12.7 to 17.0 by axis. Of three sites it is on the one that is lowest at a charge of +1, by 0.44 and 0.63 eV in PBEsol. Its other charges were started only there, and on another site its levels may differ. Of the eight sites that O has, only three were calculated.", "Aligned by the mean electrostatic potential, HSE06's valence-band top lies 0.87 eV below r²SCAN's, and its conduction-band bottom 0.17 eV above r²SCAN's, whose gap is 2.23 eV with the supercell's settings. These values leave out spin–orbit coupling, which hardly changes the ground state's gap. Unless it is said below, a deep level stays put while those edges move, so its depth changes by that edge's shift.", "The formation energies and levels are from single points in our DFT code with r²SCAN, at the same k-point, on the structures that VASP relaxed: the perfect cell's and the defect's at a charge of +1, and also as the trapped electron distorts it. The elements' energies are our DFT code's too, as the chemical potentials are. The structures, the spins, the orbitals that decide which states count and the relaxation that follows a capture are VASP's. So are r²SCAN's own gap and band edges above, and the energy by which the perfect crystal traps a carrier, which therefore compares only roughly with the energies here.", "At the level (+1/0) the electron is localised on a single Ti (one with 1 Cl and 5 O neighbours). Its energy is taken from the orbital that it fills, in the distorted cell with that orbital empty, since r²SCAN would spread it out, and moves with the conduction-band bottom from r²SCAN to HSE06. It isn't known whether the defect can turn negative, since no starting structure put a second electron into the first one's distortion.", "At a charge of +1, it has 2 Sn at 2.36 to 2.39 Å, 1 Ti at 2.37 Å and 1 O at 2.68 Å, where O had 1 Ti at 1.97 Å, 2 Sn at 2.08 Å and 1 O at 2.55 Å. At a charge of 0 the defect has the localised electron. 86% of its orbital is on one Ti. The Ti's 5 bonds to O, of 1.82 to 2.01 Å, lengthen by between 0.03 and 0.11 Å, and its bond to Cl, of 2.37 Å, shortens by 0.05 Å.", "These energies put the crystal 11 meV per atom above its competing phases of other formulas, which is within the functional's error, so it is taken as level with them, which narrows the chemical potentials' range or fixes them.", "At a charge of 0 the defect can capture a hole from the valence-band top, which frees 2.94 eV. The atoms then move, by 1.7 amu^½ Å in mass-weighted distance, and give 0.78 eV to phonons, so the emission peaks at 2.16 eV. Of that relaxation, 0.30 eV is the correction for the cell's size, mostly for the ions' polarisation beyond it. The motion and its forces are only those within the cell. By the forces that set off that motion, the phonons' mean energy is 73 meV, and so the Huang–Rhys factor is 11. That makes the band 0.56 eV wide at half its height in the cold, and 0.60 eV at 300 K. The two states' parabolas cross 1.5 eV up, which is the classical barrier to capture without light. Any error in HSE06's gap passes into these energies. Stiff modes rule the phonons' mean energy, so the Huang–Rhys factor is a lower bound. The hole is taken from its band's edge, though by this method it first traps itself in this crystal, by 0.32 eV, which would lower the zero-phonon line by as much. In our tests in GaN, this method's emission peaks were 0.15 to 0.9 eV too low.", "At a charge of −1 the extra electrons spread widely from each of the search's usual starting structures that settled in PBEsol, whose conduction band lies too low. So four distorted starting structures were relaxed again at a k-point where that band lies 0.11 eV higher. None gave a settled structure with those electrons localised in the gap. A DX centre isn't ruled out.", "Cl₂ and O₂ are taken as no richer than at 1000 K and 1 bar, and all else is at 0 K. With the Fermi level less than 0.66 eV above the valence-band top its energy is below zero, so it would form until it had pushed the Fermi level back. The supercell's shape and volume were held, and the strain around this Cl reaches its images, so the formation energies may be too high or too low."]}, "run_times": {"this_property": ["Our DFT code, r²SCAN single point, 4 runs: from 18 s (30 atoms, 36 k-points) to 35 s (90 atoms, 1 k-point) on 4 vCPUs (Intel Xeon), summing to 1.8 min.", "Our DFT code, HSE06 single point (30 atoms, 36 k-points): 89 s on 16 vCPUs (AMD EPYC).", "Our DFT code, r²SCAN single point with band energies, 2 runs (30 atoms, 50 k-points): 29 s (bands at 4 k-points) and 59 s (bands at 13 k-points) on 4 vCPUs (Intel Xeon).", "Our DFT code, r²SCAN DFPT Γ-point phonons, permittivity and Born charges with their ground state (30 atoms, 48 k-points, further k-points of its own for the field's response): 3.4 min on 16 vCPUs (AMD EPYC).", "pydefect, finite-size charge corrections, 17 runs: 2 to 4 s each on 4 vCPUs, summing to 50 s.", "Its runs, timed or not, include those on the perfect crystal, and any on an element, but not those behind its hull of competing phases."]}}